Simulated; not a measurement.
{"formula": "La8CoAu2", "space_group": "C2/m", "property": "electric field gradients and quadrupole couplings", "method": {"name": "r²SCAN", "program": "dft", "known_error": "These runs use the DFT code's usual PAW data, as the ground state did."}, "notes": ["The gradients are for atoms at rest. Vzz is the tensor's principal value of largest size. A coupling is the size of eQVzz/h, for the isotope's tabulated quadrupole moment Q (Stone, IAEA, INDC(NDS)-0833, 2021). A site's number counts its element's sites in the structure's order.", "Spin–orbit coupling is left out, which can move the gradients at and beside Au. In our tests it moved some heavy elements' by next to nothing, and Bi's in Bi₂Se₃ by over half.", "The gradients are those of the magnetic state, whose order, uneven filling of the orbitals or slight distortion can give a site a gradient or an asymmetry that the structure's symmetry forbids. Where it makes a site's atoms differ, the largest is given. An NQR line leaves out the hyperfine field of that order, which would split it.", "The remaining notes are on the crystal's structure and ground state.", "r²SCAN puts the magnetic metals Cr, Fe and Co too low in energy beside many of their compounds, so one that has been made can seem unstable, most of all where that element is among its competing phases.", "r²SCAN can give a metal moments that are too large, or that the real one lacks, and can choose the wrong order."], "caution": "Some of these results are doubtful; see the notes after them.", "structure": {"cell": {"a": 19.367, "b": 3.987, "c": 9.312, "beta": 93.53}, "sites": [["La", "4i", 0.0905, 0, 0.5134], ["La", "4i", 0.1535, 0, 0.9916], ["La", "4i", 0.2766, 0, 0.6621], ["La", "4i", 0.4951, 0, 0.807], ["Co", "2a", 0, 0, 0], ["Au", "4i", 0.3361, 0, 0.2651]], "relaxed_in": "r²SCAN", "starting_structure": "a calculated one from the Alexandria database"}, "values": {"sites": {"La1": {"Vzz_1e21_V_per_m2": 9.69, "asymmetry": 0.12, "isotope": "139La", "quadrupole_coupling_size_MHz": 48.3, "highest_NQR_line_MHz": 10.3}, "La2": {"Vzz_1e21_V_per_m2": -2.63, "asymmetry": 0.99, "isotope": "139La", "quadrupole_coupling_size_MHz": 13.1, "highest_NQR_line_MHz": 2.51}, "La3": {"Vzz_1e21_V_per_m2": 5.17, "asymmetry": 0.4, "isotope": "139La", "quadrupole_coupling_size_MHz": 25.7, "highest_NQR_line_MHz": 5.43}, "La4": {"Vzz_1e21_V_per_m2": -9.65, "asymmetry": 0.71, "isotope": "139La", "quadrupole_coupling_size_MHz": 48.1, "highest_NQR_line_MHz": 9.74}, "Co": {"Vzz_1e21_V_per_m2": -6.09, "asymmetry": 0.56, "isotope": "59Co", "quadrupole_coupling_size_MHz": 61.8, "highest_NQR_line_MHz": 12.8}, "Au": {"Vzz_1e21_V_per_m2": 20.6, "asymmetry": 0.53, "Vzz_axis": "along b", "isotope": "197Au", "quadrupole_coupling_size_MHz": 272, "highest_NQR_line_MHz": 142}}}, "ground_state": {"method": "r²SCAN", "program": "dft", "energy_above_hull_meV_per_atom": 48, "magnetic_order": "ferromagnetic", "kind_of_order_is_decided_in_this_method": false}, "notes_on_the_results": {"notes": ["By Löwdin's projections in the DFT code, Au's d orbitals hold 9.53 electrons, and dxy + dx²−y² − (dxz + dyz)/2 − dz² is 0.00, with z along the axis of Vzz. These counts move charge from anions to cations, so they compare only between sites with like neighbours, and to about 0.03 electron. A positive imbalance makes Vzz more positive, but uneven p orbitals, which aren't counted, often outweigh it.", "The gradient at Au is less sure than the known error says. Those of linear gold(I) were 11 to 38% too small, and those of square-planar gold(III) up to 1.9 mm/s off, most of all where the measured one is near zero.", "At La1, La2, La3, La4 and Co, a coarser mesh of k-points may change the gradient by up to a quarter, or by 0.04 × 10²¹ V/m² where it is small.", "Where the asymmetry is near 1, Vzz's sign and axis say little."]}, "run_times": {"this_property": ["r²SCAN single point with electric field gradients (11 atoms, 576 k-points, spin-polarised): 9.2 min on 16 vCPUs (Intel Xeon).", "r²SCAN single point with electric field gradients on a coarser k-mesh as a check (11 atoms, 270 k-points, spin-polarised): 3.2 min on 16 vCPUs (Intel Xeon).", "r²SCAN single point, 2 runs (11 atoms, 270 k-points, spin-polarised): 2.3 to 6.1 min each on 16 vCPUs (AMD EPYC).", "Together these used 5.6 vCPU-hours."]}}